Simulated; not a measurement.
{"material": "Pnma NiSi(111) on I4/mmm In(101)", "family": "joints between two conductors", "design": {"substrate": "In", "film": "NiSi", "fit": 1}, "method": "One abrupt interface between two stoichiometric slabs in vacuum, at 0 K, with the film strained to the substrate. Indices are on the axes of each space group's standard setting. Each crystal was relaxed beforehand in r²SCAN+rVV10 in VASP. The learned potential PET-MAD ranked its faces and endings, and with D3 chose the arrangement, and but for magnetic metals and some other magnets set the film's thinning and inner displacements and each slab's far face, which DFT holds as they are. r²SCAN+rVV10 in our DFT code (PAW, 480 eV, dipole correction) relaxed up to 6 Å on each side of the interface, and the same atoms of each slab alone, for up to three pairs of endings. The values are those of the pair with the highest work of separation less the cost of its two cuts, which is the potential's less what the bare slabs gain in DFT.", "check_against_measurements": {"summary": "The works were compared with published values for 30 pairs. The 6 pairs of solid elements, whose values rest on estimated surface energies, were 0.27 J/m² off (root mean square), but the 24 of a metal on a carbide, nitride or boride, mostly measured as liquid drops and then raised by 28% (the median by which the solid metals' calculated surface energies exceed their liquids' measured surface tensions), were 1.3 J/m² too high on average, and their differences hardly beat predicting none (1.15 against 1.26 J/m²). The work functions of 41 faces, nearly all of elements, were 0.31 eV off, and 0.11 eV too low on average. Works between other compounds, and the distance, are unchecked. About a fifth of the library was added after this comparison: most of its magnets, ordered alloys and semimetals, every crystal of over 24 atoms, and those with Pr, Nd or a noble gas.", "properties": {"work of separation": {"bar": "missed, with an error in a change of 1.18 J/m², against a bar of 0.45 and 1.44 for predicting no change", "least_change_taken_as_resolved": "1.45 J/m²"}, "contact potential": {"bar": "missed, with an error in a change of 0.41 eV, against a bar of 0.30 and 0.82 for predicting no change", "least_change_taken_as_resolved": "0.45 eV"}}}, "warnings": ["Nothing tests how far the two crystals would react in time, or whether this interface could be grown. Other faces, endings or oxygen contents can give very different values."], "caution": "Some of these results are doubtful; see the notes after them.", "substrate": {"formula": "In", "space_group": "I4/mmm", "face": "(101)", "cells_in_the_ending": 1, "outer_planes_before_relaxing": "In, In at 2.7 Å", "bare_work_function_eV": 4.01}, "film": {"formula": "NiSi", "space_group": "Pnma", "face": "(111)", "cells_in_the_ending": 1, "outer_planes_before_relaxing": "Ni₂, NiSi at 1.1 Å, NiSi₂ at 1.4 Å, Si at 1.8 Å", "on_the_relaxed_bare_face": "each element's outermost atom lies at a depth of 0.0 Å for Ni and 0.7 Å for Si", "note": "The lattice lengths are the unstrained crystal's, and the bare levels the strained film's.", "bare_work_function_eV": 4.54}, "fit": "2 cells of NiSi(111) on 8 of In(101), with [01-1] along [010], in 76.2 Å² and 120 atoms; the film is strained by +2.1% and −1.7% in the plane and +0.1% along its normal", "values": {"work_of_separation_J_per_m2": 2.27, "shortest_distance_across_A": 2.51, "contact_potential_eV": 0.54}, "standard_errors": {}, "definitions": {"work_of_separation_J_per_m2": "The energy to part the interface into two relaxed slabs, with the film still strained.", "shortest_distance_across_A": "The shortest distance between an atom of the substrate and one of the film.", "contact_potential_eV": "The film's work function less the substrate's, on the bare faces that join."}, "search": ["the learned potential PET-MAD, with D3's dispersion, relaxed 48 placings of 3 pairs of endings, and has a work of separation of 2.34 J/m² for this one", "NiSi ends, before relaxing and in one cell of its face, in Ni₂, NiSi at 1.1 Å, NiSi₂ at 1.4 Å, Si at 1.8 Å"], "other_endings": ["in the same DFT with NiSi ending in Ni, NiSi at 0.8 Å, NiSi₂ at 1.2 Å, Si at 1.5 Å (the cut goes through a plane of Ni₂, and leaves it partly filled, with Ni), which ranks 0.31 J/m² behind: contact potential +0.80 eV and work of separation 1.84 J/m², with a bare work function of 4.81 eV for NiSi and Ni–In nearest across (its joined cell's furthest atom, of In, moved 1.06 Å)", "in the same DFT with NiSi ending in NiSi, NiSi₂ at 0.4 Å, Si at 0.8 Å, Ni₂ at 1.6 Å, which ranks 0.69 J/m² behind: contact potential +0.84 eV and work of separation 1.58 J/m², with a bare work function of 4.85 eV for NiSi and Ni–In nearest across (its joined cell's furthest atom, of In, moved 1.36 Å; less sure, for a rearranged joined cell)"], "bonding": "shortest distance across 2.51 Å (Ni–In, the film's atom first); contacts within 1.17 times their covalent radii and 0.7 Å of both atoms' shortest: Ni–In 23.6 per nm² at 2.51–2.97 Å, Si–In 2.6 per nm² at 2.82–2.94 Å", "structure": {"cell_A": [[-6.614, 0.0, 0.0], [-3.307, -11.528, 0.0], [0.0, 0.0, 38.4]], "symbols": "In In In In In In In In In In In In In In In In In In In In In In In In In In In In In In In In In In In In In In In In Si Ni Si Si Ni Si Ni Ni Si Ni Si Si Ni Si Ni Ni Si Ni Si Si Ni Si Ni Ni Si Ni Si Si Ni Si Ni Ni Si Ni Si Si Ni Si Ni Ni Si Ni Si Si Ni Si Ni Ni Si Ni Si Si Ni Si Ni Ni Si Ni Si Si Ni Si Ni Ni Si Ni Si Si Ni Si Ni Ni Si Ni Si Si Ni Si Ni Ni", "substrate_atoms": 40, "positions_from_the_learned_potential_A": [[-6.61, -7.6, 7.38], [-4.96, -8.58, 10.09], [-4.96, -6.68, 12.72], [-6.54, -7.63, 15.23], [-7.83, -8.44, 17.8], [-4.96, -4.71, 7.38], [-3.31, -5.7, 10.09], [-3.31, -3.79, 12.72], [-4.81, -4.83, 15.39], [-6.11, -5.51, 18.13], [-3.31, -1.83, 7.38], [-1.65, -2.82, 10.09], [-1.65, -0.91, 12.72], [-3.53, -1.87, 15.34], [-5.67, -2.73, 17.8], [-4.96, -10.48, 7.38], [-3.31, -11.46, 10.09], [-3.31, -9.56, 12.72], [-5.08, -10.54, 15.67], [-6.3, -10.95, 18.53], [-3.31, -7.6, 7.38], [-8.27, -8.58, 10.09], [-8.27, -6.68, 12.72], [-3.29, -7.72, 15.35], [-4.4, -8.27, 18.15], [-1.65, -4.71, 7.38], [-6.61, -5.7, 10.09], [-6.61, -3.79, 12.72], [-1.57, -4.83, 15.48], [-2.75, -5.48, 18.24], [-6.61, -1.83, 7.38], [-4.96, -2.82, 10.09], [-4.96, -0.91, 12.72], [-6.93, -1.88, 15.27], [-2.43, -2.49, 18.11], [-8.27, -10.48, 7.38], [-6.61, -11.46, 10.09], [-6.61, -9.56, 12.72], [-8.38, -10.6, 15.49], [-9.71, -11.3, 18.25], [-4.12, -0.16, 31.02], [-5.44, -10.56, 30.83], [-0.94, -0.99, 30.85], [-2.3, -3.01, 30.86], [-9.4, -10.66, 30.6], [-5.83, -3.54, 30.48], [-5.57, -1.43, 29.71], [-2.85, -1.2, 29.4], [-5.93, -10.5, 28.65], [-2.3, -3.56, 28.5], [-9.2, -11.12, 28.34], [-0.88, -1.66, 28.32], [-6.16, -3.46, 28.11], [-4.2, -2.27, 27.97], [-3.93, -0.06, 27.18], [-4.51, -11.37, 26.95], [-2.58, -3.39, 26.21], [-7.24, -2.19, 26.0], [-7.54, -9.76, 25.86], [-5.86, -0.29, 25.81], [-4.5, -2.1, 25.67], [-2.55, -0.9, 25.47], [-5.58, -10.22, 24.74], [-9.45, -9.99, 24.48], [-0.93, -2.01, 23.73], [-5.58, -0.82, 23.54], [-4.27, -2.63, 23.37], [-7.48, -10.44, 23.33], [-2.83, -0.73, 23.19], [-4.18, -11.04, 23.01], [-2.3, -3.1, 22.3], [-6.2, -2.87, 22.01], [-5.86, -0.66, 21.25], [-7.21, -10.98, 21.1], [-2.56, -1.31, 20.88], [-4.24, -3.3, 20.84], [-4.49, -10.96, 20.76], [-9.12, -9.73, 20.5], [-0.58, -1.8, 19.84], [-4.46, -1.43, 19.59], [-5.77, -5.92, 31.02], [-3.78, -4.8, 30.83], [-2.59, -6.75, 30.85], [-3.95, -8.77, 30.86], [-7.75, -4.89, 30.6], [-7.48, -9.31, 30.48], [-7.23, -7.19, 29.71], [-4.5, -6.97, 29.4], [-4.27, -4.74, 28.65], [-3.95, -9.33, 28.5], [-7.54, -5.36, 28.34], [-2.53, -7.43, 28.32], [-7.81, -9.22, 28.11], [-5.85, -8.03, 27.97], [-5.59, -5.83, 27.18], [-2.86, -5.6, 26.95], [-4.23, -9.15, 26.21], [-8.89, -7.95, 26.0], [-5.88, -4.0, 25.86], [-7.51, -6.06, 25.81], [-6.16, -7.87, 25.67], [-4.2, -6.67, 25.47], [-3.93, -4.45, 24.73], [-7.79, -4.22, 24.49], [-2.55, -7.8, 23.71], [-7.21, -6.59, 23.53], [-5.84, -8.38, 23.38], [-5.84, -4.7, 23.32], [-4.47, -6.49, 23.17], [-2.52, -5.31, 23.06], [-3.86, -8.84, 22.2], [-7.75, -8.61, 21.97], [-7.62, -6.35, 21.25], [-5.66, -5.16, 21.01], [-4.39, -7.01, 20.82], [-5.8, -9.16, 20.93], [-2.97, -5.15, 20.84], [-7.61, -3.92, 20.51], [-2.41, -7.54, 19.92], [-6.36, -7.42, 19.72]], "relaxed_positions_A": [[-6.61, -7.6, 7.38], [-4.96, -8.58, 10.09], [-4.96, -6.68, 12.72], [-6.46, -7.59, 15.24], [-7.79, -8.36, 17.81], [-4.96, -4.71, 7.38], [-3.31, -5.7, 10.09], [-3.31, -3.79, 12.72], [-4.73, -4.85, 15.43], [-5.99, -5.48, 18.18], [-3.31, -1.83, 7.38], [-1.65, -2.82, 10.09], [-1.65, -0.91, 12.72], [-3.64, -1.88, 15.37], [-5.78, -2.68, 17.82], [-4.96, -10.48, 7.38], [-3.31, -11.46, 10.09], [-3.31, -9.56, 12.72], [-5.15, -10.52, 15.67], [-6.4, -10.93, 18.54], [-3.31, -7.6, 7.38], [-8.27, -8.58, 10.09], [-8.27, -6.68, 12.72], [-3.22, -7.72, 15.36], [-4.36, -8.25, 18.19], [-1.65, -4.71, 7.38], [-6.61, -5.7, 10.09], [-6.61, -3.79, 12.72], [-1.49, -4.83, 15.5], [-2.68, -5.47, 18.29], [-6.61, -1.83, 7.38], [-4.96, -2.82, 10.09], [-4.96, -0.91, 12.72], [-7.05, -1.87, 15.3], [-2.49, -2.47, 18.15], [-8.27, -10.48, 7.38], [-6.61, -11.46, 10.09], [-6.61, -9.56, 12.72], [-8.45, -10.62, 15.54], [-9.84, -11.27, 18.29], [-4.13, -0.16, 31.08], [-5.44, -10.56, 30.88], [-0.95, -0.99, 30.91], [-2.31, -3.01, 30.92], [-9.41, -10.66, 30.65], [-5.84, -3.55, 30.54], [-5.58, -1.43, 29.77], [-2.86, -1.21, 29.46], [-5.94, -10.51, 28.71], [-2.3, -3.57, 28.56], [-9.2, -11.13, 28.39], [-0.89, -1.67, 28.38], [-6.17, -3.46, 28.16], [-4.21, -2.27, 28.02], [-3.94, -0.07, 27.23], [-4.52, -11.37, 27.01], [-2.59, -3.39, 26.26], [-7.25, -2.19, 26.06], [-7.55, -9.76, 25.92], [-5.86, -0.3, 25.87], [-4.51, -2.11, 25.73], [-2.55, -0.91, 25.52], [-5.58, -10.22, 24.79], [-9.46, -9.98, 24.53], [-0.92, -2.02, 23.77], [-5.56, -0.83, 23.59], [-4.24, -2.64, 23.41], [-7.49, -10.44, 23.38], [-2.83, -0.73, 23.23], [-4.17, -11.04, 23.06], [-2.27, -3.09, 22.32], [-6.16, -2.87, 22.03], [-5.88, -0.65, 21.3], [-7.23, -10.97, 21.14], [-2.59, -1.3, 20.89], [-4.21, -3.32, 20.84], [-4.51, -10.95, 20.83], [-9.13, -9.72, 20.53], [-0.61, -1.78, 19.89], [-4.52, -1.44, 19.65], [-5.78, -5.92, 31.08], [-3.79, -4.8, 30.88], [-2.6, -6.75, 30.91], [-3.96, -8.77, 30.92], [-7.76, -4.9, 30.65], [-7.49, -9.31, 30.54], [-7.24, -7.19, 29.77], [-4.51, -6.97, 29.46], [-4.28, -4.74, 28.71], [-3.96, -9.33, 28.56], [-7.55, -5.36, 28.39], [-2.54, -7.43, 28.38], [-7.82, -9.22, 28.16], [-5.86, -8.03, 28.02], [-5.59, -5.83, 27.23], [-2.86, -5.61, 27.01], [-4.24, -9.15, 26.26], [-8.9, -7.95, 26.06], [-5.89, -4.0, 25.92], [-7.52, -6.06, 25.87], [-6.16, -7.87, 25.73], [-4.21, -6.67, 25.52], [-3.93, -4.45, 24.78], [-7.81, -4.22, 24.54], [-2.56, -7.78, 23.76], [-7.21, -6.59, 23.59], [-5.84, -8.39, 23.43], [-5.85, -4.69, 23.36], [-4.49, -6.48, 23.22], [-2.53, -5.3, 23.09], [-3.87, -8.84, 22.26], [-7.76, -8.61, 22.03], [-7.6, -6.35, 21.3], [-5.64, -5.17, 21.05], [-4.35, -7.01, 20.86], [-5.8, -9.15, 20.97], [-2.93, -5.14, 20.87], [-7.57, -3.92, 20.5], [-2.37, -7.55, 19.97], [-6.34, -7.4, 19.77]], "largest_force_eV_per_A": 0.021}, "notes_on_the_results": {"warnings": ["The calculated cell of In differs in shape from its measured one by over 5%, so the fit and the strains may not be the real crystal's."]}, "run_times": ["structure search with the learned potential PET-MAD and D3 (120 atoms): 277 s on 16 vCPUs (AMD EPYC).", "r²SCAN+rVV10 relaxation of a slab in our DFT code, 7 runs (40 to 120 atoms): 49 to 404 s each on 16 vCPUs (AMD EPYC).", "r²SCAN+rVV10 single point of a slab in our DFT code, 7 runs (40 to 120 atoms): 41 to 461 s each on 16 vCPUs (AMD EPYC)."]}